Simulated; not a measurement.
{"formula": "BaPd2Ge", "space_group": "Pmmn", "property": "Bader charges", "method": {"name": "r²SCAN, with Bader's analysis of the density", "program": "our DFT code", "known_error": "In our tests on over 100 crystals, our DFT code's and VASP's mean charges of an element differed by 0.01 e in the median, and by about 0.3 e at most, in perchlorates, where our DFT code's match a calculation with all the electrons."}, "notes": ["A Bader charge is not an oxidation state: in a salt it's usually smaller, and in an alloy it also counts how the atoms share the space.", "Our own script averages the atoms' charges, and gives any maximum of the density on a bond between two like atoms of a non-metal or metalloid to those atoms.", "Electrons between the atoms, as in an electride, count as an atom's unless the density has a maximum there."], "values": {"mean_charges_e": {"Ba": 1.29, "Pd": -0.6, "Ge": -0.09}, "mean_basin_volumes_Å3": {"Ba": 28.4, "Pd": 22.4, "Ge": 21.4}}, "structure": {"origin_choice": 2, "cell": {"a": 4.413, "b": 7.056, "c": 6.069}, "sites": [["Ba", "2a", 0.25, 0.25, 0.1335], ["Pd", "4e", 0.25, 0.0571, 0.6186], ["Ge", "2b", 0.25, 0.75, 0.3916]], "relaxed_in": "r²SCAN", "starting_structure": "a calculated one from the Alexandria database"}, "ground_state": {"method": "r²SCAN", "program": "our DFT code", "energy_above_hull_meV_per_atom": 23, "magnetic_order": "none"}, "run_times": {"this_property": ["Our DFT code, r²SCAN single point with Bader charges (8 atoms, 480 k-points): 34 s on 4 vCPUs (AMD EPYC)."]}}